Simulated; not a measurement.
{"formula": "Pd8AgSi2", "space_group": "Immm", "property": "optical response and colour of a metal", "method": {"name": "r²SCAN", "program": "dft", "known_error": "In our tests on 21 metals, its reflectance near 633 nm missed the measured one by 4 percentage points in the median, but by 19 to 28 in copper, TiN and AuAl₂, and in an earlier test by 38 in VN."}, "notes": ["The spectrum is that of independent particles, without local fields or spin–orbit coupling. The free electrons' damping isn't calculated, but taken as 0.1 eV. The transitions between bands are smeared by 0.1 eV, and their lifetimes, which would smooth peaks and dips, are left out.", "A reflectance is a flat surface's at normal incidence, and the colour is that of its mirror reflection in daylight. They and ε are means over polarisations. The film is free-standing and has that mean ε, and the sunlight is AM1.5G. The sphere is far smaller than the wavelength, and a value for a range is a mean over photon energy.", "The lowest plasmon is taken as the first energy at which ε₁ rises through zero with an ε₂ under 2, or under 5 if that zero is sharp."], "values": {"unscreened_plasma_energy_of_free_electrons_eV": 4.34, "polarisation_of_plasmon_and_onset": "none, as they are those of the mean ε", "lowest_plasmon_eV": null, "interband_onset_eV": null, "reflectance_percent": {"450 nm": 56, "550 nm": 62, "633 nm": 65, "650 nm": 65}, "permittivity_at_633_nm": {"ε1": -9.9, "ε2": 20}, "interband_ε2": {"0.5 eV": 96, "0.75 eV": 55, "1 eV": 39, "1.25 eV": 35, "1.5 eV": 29, "2 eV": 19, "3 eV": 10, "5 eV": 5.0}, "plasmonic_quality_−ε1/ε2_at_633_nm": 0.49, "colour_CIELAB": {"L*": 83, "a*": 1, "b*": 5, "C*": 6}, "sunlight_absorbed_by_an_opaque_piece_percent": 34, "daylight_through_a_10_nm_film_percent": 25, "width_of_hyperbolic_range_eV": 0.0, "absorption_of_a_small_sphere_in_water_um2_per_um3": {"400 to 700 nm": 19, "700 to 1350 nm": 4.3}, "mean_interband_ε2_from_800_to_2500_nm": 46}, "structure": {"cell": {"a": 3.897, "b": 6.945, "c": 12.053}, "sites": [["Pd", "4g", 0, 0.3091, 0], ["Pd", "4i", 0, 0, 0.1523], ["Pd", "8l", 0, 0.2145, 0.3362], ["Ag", "2b", 0, 0.5, 0.5], ["Si", "4j", 0.5, 0, 0.3107]], "relaxed_in": "r²SCAN", "starting_structure": "a guess, made by putting other elements into a known structure and scaling its cell"}, "ground_state": {"method": "r²SCAN", "program": "dft", "energy_above_hull_meV_per_atom": 78, "magnetic_order": "none"}, "notes_on_the_results": {"notes": ["The free electrons' plasma energy is 4.34 eV (4.4 along a, 4.3 along b and 4.3 along c). The mean ε₁ first rises through zero at 5.50 eV, but with an ε₂ of 4.5 that is too damped to count as a plasmon. With such a loss a zero counts only if its width is under a fifth of its energy, and this one's width is 4.83 eV. The mean ε has no plasmon up to 24 eV.", "The mean ε₂ of the transitions between bands is already over 1 at 0.3 eV, the lowest energy that is looked at, so no onset is given.", "At 633 nm, depending on the polarisation, it reflects 65% along a, 62% along b and 67% along c, a contrast of 5 points.", "The absorption of a small sphere of it in water has no strong, clear peak between 0.5 and 5 eV, but rises to 77 μm² per μm³ by 5 eV. The sphere's plasmon needs ε₁ near −3.5 and a small ε₂.", "From 5.37 eV to 5.75 eV, ε₁ is negative for one polarisation and positive for another, and that is the widest of several such stretches. But to count as hyperbolic it has to be larger in size than ε₂ in both, and no such range is 0.05 eV wide. Within that stretch it comes nearest at 5.50 eV, where ε is −0.36 + 4.4i along a, −0.04 + 4.7i along b and 0.37 + 4.4i along c."]}, "run_times": {"this_property": ["r²SCAN single point with independent-particle optics (11 atoms, 432 k-points, 178 bands, k·p interpolation between the k-points): 4.9 min on 4 vCPUs (Intel Xeon)."]}}